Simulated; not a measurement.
{"formula": "BaBiO(BO3)", "space_group": "Pnma", "property": "spin–orbit splittings at the band edges", "method": {"name": "r²SCAN with spin–orbit coupling", "program": "dft", "known_error": "In our tests on 11 semiconductors with no atom heavier than tellurium, r²SCAN's split-off energies were typically 5% under the measured ones (in Carrier and Wei, arXiv:cond-mat/0403409), while its gaps are usually too narrow, and its spin splittings have had only one test against measurement (Sakano et al., arXiv:1205.3005)."}, "notes": ["The bands, and so the gap, were made self-consistent with spin–orbit coupling, with no atom moved.", "The crystal has an inversion, which with time reversal keeps every level twofold, so no band's spins are split.", "Coordinates of k are in the reciprocal axes of the conventional cell.", "The remaining notes are on the crystal's structure and ground state.", "With spin–orbit coupling a gap in r²SCAN is usually too narrow, so it needn't be nearer the real one than the gap without."], "values": {"r²SCAN_gap_without_the_coupling_eV": 4.16, "r²SCAN_gap_with_the_coupling_eV": 3.94, "valence_top_at": "near k = (0.42, 0.46, 0)", "conduction_bottom_at": "near k = (0.29, 0, 0)", "valence_spin_splitting_meV": 0, "valence_spin_splitting_coefficient_α_eV_Å": 0, "conduction_spin_splitting_meV": 0, "conduction_spin_splitting_coefficient_α_eV_Å": 0}, "structure": {"cell": {"a": 8.648, "b": 5.15, "c": 9.715}, "sites": [["Ba", "4c", 0.0069, 0.25, 0.184], ["Bi", "4c", 0.1936, 0.25, 0.562], ["B", "4c", 0.2987, 0.25, 0.9429], ["O", "4c", 0.311, 0.25, 0.0853], ["O", "4c", 0.4241, 0.25, 0.5839], ["O", "8d", 0.2066, 0.5141, 0.3771]], "relaxed_in": "r²SCAN", "starting_structure": "a calculated one from the Materials Project"}, "ground_state": {"method": "r²SCAN", "program": "dft", "energy_above_hull_meV_per_atom": 0, "magnetic_order": "none"}, "notes_on_the_results": {"notes": ["Without the coupling, neither edge is a threefold level that lies clear of the other bands, so no split-off energy is given.", "The remaining notes are on the crystal's structure and ground state.", "Without spin–orbit coupling, a wide gap in r²SCAN of an oxide of Bi is typically within about 10% of the measured edge of absorption."]}, "run_times": {"this_property": ["r²SCAN+SOC single point with band energies (28 atoms, 24 k-points, with a search for the band edges over many further k-points): 28 s on 16 vCPUs (AMD EPYC)."]}}